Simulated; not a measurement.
{"formula": "Na4LiOsO6", "space_group": "C2/m", "property": "magnetic ground state among collinear orders", "method": {"name": "r²SCAN", "program": "dft", "known_error": "On insulators without a U in our tests, it told rightly whether a magnet has a net moment or is an antiferromagnet in 124 of 135, missed measured ordered moments by 0.4 μB on average, and gave an order to 9 of 22 that really have none. Its competing phases and elements may have used any of our builds. Put on one zero, their energies agreed within 0.13 meV per atom in nine of ten, but about one magnetic run in fifty ended in another state."}, "notes": ["The moments are spins alone, and a site's is that within a sphere whose radius is about 0.4 of its atom's shortest bond. That holds only a third to three quarters of a 4d or 5d ion's spin.", "A label such as O2 counts that element's sites, in the structure's order.", "The values with spin–orbit coupling rest on a further run, with no atom moved and the spins started along c. All the others leave it out.", "The magnetic orders were compared without spin–orbit coupling, which is strong on Os, and can change which is lowest."], "caution": "Some of these results are doubtful; see the notes after them.", "values": {"magnetic_order": "antiferromagnetic", "kind_of_order_is_decided_in_this_method": true, "net_moment_μB_per_formula_unit": 0.0, "site_moments_μB": {"Os": [0.4, -0.4], "O2": [0.08, -0.08]}, "with_spin_orbit": {"sizes_of_spin_moments_μB": {"Os": 0.37}}, "without_it_on_the_same_k_points": {"sizes_of_spin_moments_μB": {"Os": 0.41}}, "list_of_orders": [{"order": "the ground state's order (spins opposed in all of the Os–Os pairs at 5.53 Å and none at 5.57 Å)", "energy_meV_per_magnetic_atom": -4.4}, {"order": "spins opposed in none of the Os–Os pairs at 5.53 Å and half at 5.57 Å", "energy_meV_per_magnetic_atom": 0.0}, {"order": "parallel spins", "energy_meV_per_magnetic_atom": 0}, {"order": "spins opposed in all of the Os–Os pairs at 5.53 Å and all at 5.57 Å", "energy_meV_per_magnetic_atom": 3.9}]}, "structure": {"cell": {"a": 5.603, "b": 9.629, "c": 5.528, "beta": 114.81}, "sites": [["Na", "4g", 0, 0.3201, 0], ["Na", "4h", 0, 0.1689, 0.5], ["Li", "2a", 0, 0, 0], ["Os", "2d", 0, 0.5, 0.5], ["O", "4i", 0.3072, 0, 0.6993], ["O", "8j", 0.2318, 0.362, 0.7339]], "relaxed_in": "r²SCAN", "starting_structure": "a calculated one, made by putting other elements into a structure from the Materials Project or the Crystallography Open Database and relaxing it with the learned potential PET-OMat"}, "ground_state": {"method": "r²SCAN", "program": "dft", "energy_above_hull_meV_per_atom": 7}, "notes_on_the_results": {"notes": ["By their coarse meshes of k-points, the list's energies can be several meV off.", "Spins are opposed in all of the Os–Os pairs at 5.53 Å and in none at 5.57 Å. The spins form alternating (001) layers, 5.0 Å apart.", "This is the lowest state found from seven collinear starts. The list's distances and energies, per Os, are from rougher runs with fewer k-points, on the structure relaxed from parallel spins. With the full k-points, and relaxed only where that promised a gain, this state lies 4.4 meV per Os below parallel spins. Relaxing this order promised next to no gain, so its structure is the one to which the parallel start relaxed. The list leaves out further states, from +4.6 up.", "Without a U, the gap in r²SCAN of a compound with moments on an open d shell can be several times too narrow."]}}